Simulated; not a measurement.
{"title": "HCl turning NH₂ into NH₃, on θ-TaN(0001), with a full layer of NH in the places of the next N (after 1 HCl)", "sort": "an anion's removal by an acid", "process": "chemical etching, by neutral molecules or atoms in a vacuum, with no ions, light or solvent", "equation": "*Ta + *NH₂ + HCl(g) → *Ta–Cl + NH₃(g)", "notation": "A star marks an atom that is bound to the rest of the solid, a dot a dangling bond, and (g) one molecule or atom in the gas. A cation is written with every halogen that touches it, shared ones included, and without its other anions, so that isn't its valence.", "surface": "θ-TaN(0001), with a full layer of NH in the places of the next N. The surface had already been through *Ta + *NH + HCl(g) → *Ta–Cl + *NH–H. Each earlier step gave the lowest such product that a search found, whatever its barrier.", "molecules": ["HCl, hydrogen chloride"], "series": [{"series": "A molecule parts over two of the surface's atoms (the etchant: HCl; the proton's relay: none; the earlier steps: 1 × HCl on one anion; the atoms to which its halves are drawn: a cation and NH₂)", "what_changes": "the surface and its site", "here": "θ-TaN(0001), with a full layer of NH in the places of the next N; Ta and NH₂"}, {"series": "A molecule parts over two of the surface's atoms (the etchant: HX; the proton's relay: none; the surface: θ-TaN(0001), with a full layer of NH in the places of the next N; the earlier steps: 1 × HX on one N; the atoms to which its halves are drawn: Ta and NH₂)", "what_changes": "the halogen X", "here": "Cl"}], "method": {"slab": "The slab was cut from the bulk crystal, with 7 atomic layers, and Ta outermost on both sides. The lowest 3 are held at the bulk's places. For this record DFT relaxed all but the 36 held atoms of the slab's 110 (Ta₄₈N₄₈H₁₃Cl), in a periodic cell of 10.15 by 10.15 Å at 120° (0.89 nm²) that is 27.5 Å high.", "dft": "Plane-wave PAW DFT, with a cutoff of 510 eV (around which the plane waves fade out), a 3×3 mesh of k-points shifted from Γ by 0.5 and 0.5 of a step, Gaussian smearing of 0.2 eV and a dipole correction. Each gas is one molecule in a box, at the same cutoff. Structures were converged on r²SCAN+rVV10's own forces, to 0.03 eV/Å unless a doubt says otherwise, by our optimiser, in which a learned potential only chooses the next point. Each energy is then a single point with a search for lower electronic states, magnetic ones included. The values in rev-vdW-DF2 and RPBE are such single points on r²SCAN+rVV10's structures, and not those methods' own minima or saddles. RPBE has no dispersion term, so can put a state that dispersion binds, as it does a large adsorbed molecule, far too high.", "search": "Paths were searched with the potential PET-MAD (PET-MAD-S 1.6, learned from r²SCAN without spin), with D3(BJ) added. From 3 choices of reacting atoms it relaxed 154 poses with the bonds half made, tried to climb from 4 of them to saddles, and drove the bonds from 16 other starts, and found 9 paths, repeats included. 2 of the lowest paths were then tried in DFT. The record gives one that runs downhill from the gas if there is one, and otherwise the lowest, preferring those without side reactions. Each saddle has a negative curvature in DFT, and was followed down on both sides. A lower path, or another reaction altogether, may exist. Any barrier between the gas and the path's start wasn't searched for in DFT. Beside those counts, a second search from 24 new starts, with another learned potential, offered DFT no further path. The lowest product was also sought by a second search, from new starts.", "zero_point_terms": "They are harmonic, from the vibrations of 20 atoms at and around the reacting bonds, with all the others held.", "warnings": "The optimiser's points go through the program's interface for dynamics, which can warn of a trajectory's energy whenever the search jumps to an unrelated structure. A real change of electronic state at a given structure shows against its single point, and is then listed as a doubt."}, "known_errors": ["This sort of step hasn't been checked against measurements. Where 17 saddles from the same search were set against experiments, mostly for small molecules on silicon and metals, r²SCAN+rVV10's energy from the gas was off by 0.38 eV on average (70% of their mean size), and too low in 16. In a related check of 14 measured bonds of H, O, Cl and I atoms to metals, r²SCAN+rVV10 overbound by a mean 12% (28% in the four with a halogen), where RPBE erred by 5%.", "In a random 44 steps with a whole barrier, a harder search from another seed moved that by a mean 0.04 eV (3%), and lowered no highest saddle by over 0.05 eV, but in two it found only a barrier 0.3 or 0.5 eV (5 or 48%) higher. Of eight with a partial or stray path, it lowered one by 1.05 eV (75% of those barriers' mean). Of 11 with no barrier, it gave a saddle in one. ", "Energies are electronic ones, extrapolated to no smearing, with no zero-point, thermal or entropy terms and no spin–orbit coupling. They hold for this slab and coverage, and the slab's size wasn't varied for this case.", "A surface that earlier steps prepared may not be in its lowest form. "], "doubts": ["Some of these results are doubtful; see the notes after them."], "reacting_bonds": {"mechanism_searched": "The molecule's Cl goes to Ta. Its H goes to NH₂, which leaves as NH₃.", "site_and_mechanism": "over two bonded atoms", "bonds_to_form": ["Ta73–Cl111", "N85–H112"], "bonds_to_break": ["Cl111–H112"], "bonds_free_to_break_or_stay": ["N85–Ta73", "N85–Ta74", "N85–Ta77"]}, "outcome": "Two saddles were found on the path. The step's largest rise is from the path's end to the products apart.", "values": [{"quantity": "barrier", "definition": "The energy of saddle 1 less that of the path's start. It's the path's largest rise from a minimum to a later saddle.", "eV": {"r²SCAN+rVV10": 0.44, "rev-vdW-DF2": 0.48, "RPBE": 0.35}, "agreement": "The slab's 2 methods with dispersion span 0.04 eV, or 9% of r²SCAN+rVV10's value.", "zero_point_term_to_add_eV": {"r²SCAN+rVV10": -0.01}}, {"quantity": "saddle's energy from the gas", "definition": "The energy of saddle 1 less that of the reactants apart. It's negative where the saddle lies below the gas's level.", "eV": {"r²SCAN+rVV10": -0.04, "rev-vdW-DF2": 0.01, "RPBE": 0.21}, "agreement": "The slab's 2 methods with dispersion lie on both sides of zero, and span 0.05 eV. RPBE, without dispersion, has the opposite sign to r²SCAN+rVV10.", "zero_point_term_to_add_eV": {"r²SCAN+rVV10": 0.04}}, {"quantity": "reverse barrier", "definition": "The energy of saddle 1 less that of the path's end. It's the largest such rise on the way back from the path's end.", "eV": {"r²SCAN+rVV10": 1.13, "rev-vdW-DF2": 0.96, "RPBE": 1.16}, "agreement": "The slab's 2 methods with dispersion span 0.17 eV, or 15% of r²SCAN+rVV10's value.", "zero_point_term_to_add_eV": {"r²SCAN+rVV10": -0.15}}, {"quantity": "largest rise", "definition": "Each method's own largest rise from one state to a later one, between the reactants and the products, among the states that it calculated. In r²SCAN+rVV10 it's from the path's end to the products apart.", "eV": {"r²SCAN+rVV10": 0.75, "rev-vdW-DF2": 0.58, "RPBE": 0.35}, "agreement": "The slab's 2 methods with dispersion span 0.17 eV, or 23% of r²SCAN+rVV10's value.", "zero_point_term_to_add_eV": {"r²SCAN+rVV10": -0.13}}, {"quantity": "adsorption energy", "definition": "The energy of the path's start less that of the reactants apart. It's negative where the gas binds, before it reacts. Only places near the reacting sites were searched.", "eV": {"RPBE": -0.14}, "zero_point_term_to_add_eV": {"r²SCAN+rVV10": 0.05}}, {"quantity": "reaction energy", "definition": "The energy of the products apart less that of the reactants apart. It's negative where the step releases energy. The surface after was relaxed from this path's end, and may not be in its lowest form.", "eV": {"r²SCAN+rVV10": -0.41, "rev-vdW-DF2": -0.36, "RPBE": -0.92}, "agreement": "The slab's 2 methods with dispersion agree on the sign, and span 0.05 eV, or 12% of r²SCAN+rVV10's value. RPBE, without dispersion, has the same sign as r²SCAN+rVV10.", "zero_point_term_to_add_eV": {"r²SCAN+rVV10": 0.06}}, {"quantity": "reaction energy to the lowest product found", "definition": "The same equation's energy, to the lowest product of a separate search over sites and conformers, which a learned potential proposed and DFT relaxed. No path to that product was calculated. This case's series take this value. Its route or site: over two bonded atoms. In it Ta73 is bonded to N103, N107, Cl111, Cl109, Ta77 and Ta74; Ta74 is bonded to N87, N105, N61, N62, N71 and Ta73; Ta77 is bonded to N93, N91, N61, N65, N64 and Ta73; Cl111 is bonded to Ta73. r²SCAN+rVV10 chose that product, and in rev-vdW-DF2 and RPBE the record's other one is lower.", "eV": {"r²SCAN+rVV10": -0.54, "rev-vdW-DF2": -0.31, "RPBE": -0.78}, "agreement": "The slab's 2 methods with dispersion agree on the sign, and span 0.23 eV, or 43% of r²SCAN+rVV10's value. RPBE, without dispersion, has the same sign as r²SCAN+rVV10."}, {"quantity": "reaction energy before anything leaves", "definition": "The energy of the path's end less that of the reactants apart.", "eV": {"r²SCAN+rVV10": -1.16, "rev-vdW-DF2": -0.94, "RPBE": -0.95}, "agreement": "The slab's 2 methods with dispersion agree on the sign, and span 0.22 eV, or 19% of r²SCAN+rVV10's value. RPBE, without dispersion, has the same sign as r²SCAN+rVV10.", "zero_point_term_to_add_eV": {"r²SCAN+rVV10": 0.19}}, {"quantity": "desorption energy of what leaves", "definition": "The energy of the products apart less that of the path's end. It includes the surface's relaxation afterwards, and no barrier to it was searched for.", "eV": {"r²SCAN+rVV10": 0.75, "rev-vdW-DF2": 0.58, "RPBE": 0.03}, "agreement": "The slab's 2 methods with dispersion agree on the sign, and span 0.17 eV, or 23% of r²SCAN+rVV10's value.", "zero_point_term_to_add_eV": {"r²SCAN+rVV10": -0.13}}], "rate_constants": {"about": "log₁₀ of rates in s⁻¹ over one saddle at one site, by harmonic transition-state theory. Each takes its method's energies, and r²SCAN+rVV10's quantum vibrations of the atoms that the zero-point terms cover, with those under 50 cm⁻¹ raised to that. The spread is that of the methods with dispersion. It isn't the whole error, since tunnelling, other paths, anharmonic motion and the other atoms' entropy are left out. None is given where a barrier is too low for the theory, or from a molecule that the method binds by under 3kT. They haven't been checked against measurements, and aren't rates of growth or etching.", "tables": [{"of": "From the gas over saddle 1. It's for a free site and an ideal gas at 1 Torr, and holds while adsorbed molecules mostly desorb again. None is given where they would mostly fill the site.", "rates": [{"celsius": 25, "log10_per_second": {"r²SCAN+rVV10": 3.0, "rev-vdW-DF2": 2.2, "RPBE": -1.2}, "spread_in_decades": 0.8}, {"celsius": 250, "log10_per_second": {"r²SCAN+rVV10": 3.0, "rev-vdW-DF2": 2.5, "RPBE": 0.6}, "spread_in_decades": 0.5}, {"celsius": 600, "log10_per_second": {"r²SCAN+rVV10": 3.0, "rev-vdW-DF2": 2.8, "RPBE": 1.6}, "spread_in_decades": 0.2}]}, {"of": "From the path's start over saddle 1. The molecule can desorb instead, so this doesn't rank gases by how readily they react. Another stretch of the step rises by more than this barrier, so the whole step can be slower.", "rates": [{"celsius": 25, "log10_per_second": {"r²SCAN+rVV10": 5.3, "rev-vdW-DF2": 4.6, "RPBE": 6.7}, "spread_in_decades": 0.7}, {"celsius": 250, "log10_per_second": {"r²SCAN+rVV10": 8.5, "rev-vdW-DF2": 8.1, "RPBE": null}, "spread_in_decades": 0.4}, {"celsius": 600, "log10_per_second": {"r²SCAN+rVV10": 10.1, "rev-vdW-DF2": 9.9, "RPBE": null}, "spread_in_decades": 0.2}]}, {"of": "Backwards from the path's end over saddle 1. The molecule can desorb instead, so this doesn't rank gases by how readily they react.", "rates": [{"celsius": 25, "log10_per_second": {"r²SCAN+rVV10": -3.7, "rev-vdW-DF2": -0.8, "RPBE": null}, "spread_in_decades": 2.9}, {"celsius": 250, "log10_per_second": {"r²SCAN+rVV10": 3.4, "rev-vdW-DF2": 5.1, "RPBE": null}, "spread_in_decades": 1.7}, {"celsius": 600, "log10_per_second": {"r²SCAN+rVV10": 7.3, "rev-vdW-DF2": 8.2, "RPBE": null}, "spread_in_decades": 0.9}]}]}, "notes": ["Where two minima follow each other on the path, the saddle between them wasn't located. They can differ in conformation or in bonding.", "In rev-vdW-DF2 the atoms' moments differ much from r²SCAN+rVV10's in intermediate 2 and saddle 2.", "In RPBE the atoms' moments differ much from r²SCAN+rVV10's in intermediate 2 and saddle 2."], "states": {"about": "All of these are r²SCAN+rVV10's, unless a key names another method. An atom's number is its place in the cell, and a bonded neighbour is any atom within about 1.3 times the sum of the covalent radii, which at a saddle can be a mere contact. Energies count from the surface before the step, with any arriving gas far away. An imaginary wavenumber is from DFT's curvature along a direction that the optimiser's model gave, so its size is a lower limit. Stiff vibrations are the harmonic ones above 1300 cm⁻¹, of the atoms around the reacting bonds alone. Atoms' moments are Hirshfeld's. Where a molecule has no bound empty level, its LUMO is a state of its box. A d band's centre is taken from 10 eV below the Fermi level to 5 eV above. The dipole is the whole cell's, and is positive where its positive end is on top.", "in_order": [{"state": "the surface before the step", "is": "a minimum", "lengths_Å": {"N85–Ta73": 2.05, "N85–Ta74": 2.32, "N85–Ta77": 2.34}, "stiff_vibrations_per_cm": [1486, 3376, 3425], "bonded_neighbours_Å": {"Ta73": "N107 1.95, N103 1.97, N85 2.05, Cl109 2.39", "Ta74": "N87 2.10, N105 2.10, N61 2.22, N62 2.22, N71 2.25, N85 2.32", "Ta77": "N91 2.11, N93 2.11, N61 2.23, N64 2.24, N65 2.25, N85 2.34", "N85": "H110 1.02, H86 1.02, Ta73 2.05, Ta74 2.32, Ta77 2.34"}, "bader_charges_e": {"Ta73": 2.0, "Ta74": 1.73, "Ta77": 1.71, "N85": -1.42}, "moments_muB": {"cell": 0.14, "Ta73": 0.04, "Ta74": -0.14, "Ta77": -0.02, "N85": 0.0}, "work_function_eV": 3.48, "d_band_centres_from_the_fermi_level_eV": {"Ta73": 0.03, "Ta74": -0.16, "Ta77": -0.1}, "dipole_e_Å": 0.86}, {"state": "the arriving gas", "is": "a molecule of HCl", "lengths_Å": {"Cl111–H112": 1.28}, "stiff_vibrations_per_cm": [2972], "bonded_neighbours_Å": {"Cl111": "H112 1.28", "H112": "Cl111 1.28"}, "bader_charges_e": {"Cl111": -0.29, "H112": 0.29}, "homo_lumo_gap_eV": {"r²SCAN+rVV10": 7.77}}, {"state": "the path's start", "is": "a minimum", "lengths_Å": {"Ta73–Cl111": 4.46, "N85–H112": 2.93, "Cl111–H112": 1.33, "N85–Ta73": 2.04, "N85–Ta74": 2.34, "N85–Ta77": 2.32}, "stiff_vibrations_per_cm": [1490, 2325, 3338, 3400], "bonded_neighbours_Å": {"Ta73": "N107 1.96, N103 1.97, N85 2.04, Cl109 2.45", "Ta74": "N87 2.11, N105 2.11, N61 2.23, N62 2.24, N71 2.24, N85 2.34", "Ta77": "N93 2.10, N91 2.10, N61 2.22, N65 2.24, N64 2.25, N85 2.32", "N85": "H86 1.02, H110 1.02, Ta73 2.04, Ta77 2.32, Ta74 2.34", "Cl111": "H112 1.33", "H112": "Cl111 1.33"}, "bader_charges_e": {"Ta73": 1.95, "Ta74": 1.69, "Ta77": 1.72, "N85": -1.42, "Cl111": -0.42, "H112": 0.37, "sum over the atoms from the gas": -0.05}, "moments_muB": {"cell": 0.36, "Ta73": 0.08, "Ta74": -0.04, "Ta77": -0.04, "N85": 0.0, "Cl111": 0.0, "H112": 0.0}, "work_function_eV": 3.78, "dipole_e_Å": 0.72}, {"state": "saddle 1", "is": "a saddle", "energy_eV": -0.04, "lengths_Å": {"Ta73–Cl111": 4.28, "N85–H112": 1.63, "Cl111–H112": 1.38, "N85–Ta73": 2.1, "N85–Ta74": 2.68, "N85–Ta77": 2.94}, "angles_deg": {"H112–Cl111–Ta73": 21, "N85–Ta73–Cl111": 40, "Cl111–H112–N85": 168, "Ta73–N85–H112": 108, "Ta74–N85–H112": 155, "Ta77–N85–H112": 96}, "imaginary_wavenumber_per_cm": 224, "stiff_vibrations_per_cm": [1544, 1704, 3384, 3477], "bonded_neighbours_Å": {"Ta73": "N103 1.97, N107 2.00, N85 2.10, Cl109 2.42, Ta77 3.15", "Ta74": "N87 2.10, N105 2.12, N61 2.26, N71 2.27, N62 2.30, N85 2.68", "Ta77": "N91 2.08, N93 2.09, N61 2.21, N65 2.22, N64 2.23, Ta73 3.15", "N85": "H86 1.02, H110 1.02, Ta73 2.10, Ta74 2.68", "Cl111": "H112 1.38", "H112": "Cl111 1.38"}, "bader_charges_e": {"Ta73": 1.93, "Ta74": 1.58, "Ta77": 1.62, "N85": -1.34, "Cl111": -0.5, "H112": 0.4}, "moments_muB": {"cell": 0.42, "Ta73": 0.12, "Ta74": 0.02, "Ta77": 0.15, "N85": 0.0, "Cl111": 0.0, "H112": 0.0}, "work_function_eV": 4.41, "dipole_e_Å": 0.4}, {"state": "intermediate 1", "is": "a minimum", "energy_eV": -0.89, "lengths_Å": {"Ta73–Cl111": 4.64, "N85–H112": 1.05, "Cl111–H112": 2.09, "N85–Ta73": 2.24, "N85–Ta74": 3.51, "N85–Ta77": 3.46}}, {"state": "intermediate 2", "is": "a minimum", "energy_eV": -0.92, "lengths_Å": {"Ta73–Cl111": 3.97, "N85–H112": 1.04, "Cl111–H112": 2.16, "N85–Ta73": 2.28, "N85–Ta74": 4.23, "N85–Ta77": 3.61}, "stiff_vibrations_per_cm": [1618, 1646, 3031, 3481, 3554], "bonded_neighbours_Å": {"Ta73": "N103 1.98, N107 1.99, N85 2.28, Cl109 2.47, Ta74 2.98, Ta77 3.32", "Ta74": "N87 2.08, N105 2.11, N61 2.20, N71 2.26, N62 2.28, Ta73 2.98", "Ta77": "N93 2.06, N91 2.08, N65 2.19, N61 2.21, N64 2.28, Ta73 3.32", "N85": "H86 1.01, H110 1.01, H112 1.04, Ta73 2.28", "Cl111": "none", "H112": "N85 1.04"}, "bader_charges_e": {"Ta73": 1.79, "Ta74": 1.61, "Ta77": 1.69, "N85": -1.21, "Cl111": -0.75, "H112": 0.46}, "moments_muB": {"cell": -0.43, "Ta73": -0.04, "Ta74": -0.17, "Ta77": -0.06, "N85": 0.0, "Cl111": 0.0, "H112": 0.0}, "work_function_eV": 4.85, "dipole_e_Å": 0.19}, {"state": "saddle 2", "is": "a saddle", "energy_eV": -0.81, "lengths_Å": {"Ta73–Cl111": 3.49, "N85–H112": 1.03, "Cl111–H112": 2.27, "N85–Ta73": 2.28, "N85–Ta74": 3.63, "N85–Ta77": 3.49}, "angles_deg": {"H112–Cl111–Ta73": 50, "N85–Ta73–Cl111": 63, "Cl111–H112–N85": 146, "Ta73–N85–H112": 101, "Ta74–N85–H112": 146, "Ta77–N85–H112": 102}, "imaginary_wavenumber_per_cm": 32, "stiff_vibrations_per_cm": [1602, 1635, 3189, 3463, 3537], "bonded_neighbours_Å": {"Ta73": "N107 1.97, N103 1.98, N85 2.28, Cl109 2.44, Ta74 3.12, Ta77 3.35", "Ta74": "N87 2.07, N105 2.11, N61 2.20, N62 2.25, N71 2.25, Ta73 3.12", "Ta77": "N91 2.05, N93 2.07, N65 2.19, N61 2.20, N64 2.27, Ta73 3.35", "N85": "H86 1.01, H110 1.02, H112 1.03, Ta73 2.28", "Cl111": "none", "H112": "N85 1.03"}, "bader_charges_e": {"Ta73": 1.9, "Ta74": 1.63, "Ta77": 1.71, "N85": -1.21, "Cl111": -0.76, "H112": 0.46}, "moments_muB": {"cell": -0.62, "Ta73": -0.2, "Ta74": -0.03, "Ta77": 0.02, "N85": 0.0, "Cl111": 0.0, "H112": 0.0}, "work_function_eV": 4.85, "dipole_e_Å": 0.19}, {"state": "the path's end", "is": "a minimum", "energy_eV": -1.16, "lengths_Å": {"Ta73–Cl111": 2.52, "N85–H112": 1.02, "Cl111–H112": 2.39, "N85–Ta73": 2.33, "N85–Ta74": 3.47, "N85–Ta77": 3.52}, "stiff_vibrations_per_cm": [1603, 1639, 3386, 3493, 3514], "bonded_neighbours_Å": {"Ta73": "N103 2.00, N107 2.01, N85 2.33, Cl109 2.52, Cl111 2.52, Ta74 3.39, Ta77 3.41", "Ta74": "N87 2.07, N105 2.08, N62 2.20, N61 2.20, N71 2.26, Ta73 3.39", "Ta77": "N93 2.07, N91 2.08, N65 2.20, N61 2.20, N64 2.25, Ta73 3.41", "N85": "H86 1.02, H110 1.02, H112 1.02, Ta73 2.33", "Cl111": "Ta73 2.52", "H112": "N85 1.02"}, "bader_charges_e": {"Ta73": 1.99, "Ta74": 1.71, "Ta77": 1.71, "N85": -1.19, "Cl111": -0.69, "H112": 0.42}, "work_function_eV": 4.24, "dipole_e_Å": 0.49}, {"state": "the surface after the step", "is": "a minimum", "lengths_Å": {"Ta73–Cl111": 2.43}, "bonded_neighbours_Å": {"Ta73": "N103 2.00, N107 2.00, Cl111 2.43, Cl109 2.43, Ta74 3.30, Ta77 3.31", "Ta74": "N87 2.07, N105 2.08, N62 2.20, N61 2.20, N71 2.26, Ta73 3.30", "Ta77": "N93 2.06, N91 2.08, N65 2.20, N61 2.20, N64 2.26, Ta73 3.31", "Cl111": "Ta73 2.43"}, "bader_charges_e": {"Ta73": 1.82, "Ta74": 1.71, "Ta77": 1.71, "Cl111": -0.66}, "work_function_eV": 4.46, "dipole_e_Å": 0.38}, {"state": "the leaving gas", "is": "a molecule of NH₃", "lengths_Å": {"N85–H112": 1.01}, "stiff_vibrations_per_cm": [1669, 1669, 3474, 3591, 3592], "bonded_neighbours_Å": {"N85": "H86 1.01, H112 1.01, H110 1.01", "H112": "N85 1.01"}, "bader_charges_e": {"N85": -1.05, "H112": 0.35}, "homo_lumo_gap_eV": {"r²SCAN+rVV10": 6.23}}]}, "structures": {"about": "Positions in Å of the reacting groups and the atoms that hold them, with the vacuum along +z. The minima and saddles are r²SCAN+rVV10's. The slab is periodic in its plane, so two bonded atoms may be printed a cell apart.", "the path's start": "N61 -1.64 5.95 13.10; N62 -1.69 8.79 13.17; N64 0.82 4.41 13.18; N65 0.85 7.33 13.17; N71 -4.21 7.31 13.18; Ta73 -2.51 4.43 16.05; Ta74 -2.50 7.31 14.64; Ta77 -0.04 5.89 14.64; N85 -1.50 6.17 16.42; H86 -0.64 6.16 16.96; N87 -1.69 8.84 15.84; N91 0.82 4.42 15.88; N93 0.88 7.35 15.84; N103 -4.48 4.36 16.05; N105 -4.19 7.31 15.89; N107 -1.60 2.69 16.05; Cl109 -2.61 4.26 18.49; H110 -2.04 6.93 16.84; Cl111 0.37 5.66 19.23; H112 -0.81 5.08 19.05", "saddle 1": "N61 -1.64 5.95 13.10; N62 -1.68 8.79 13.18; N64 0.82 4.41 13.17; N65 0.85 7.33 13.16; N71 -4.20 7.31 13.20; Ta73 -2.47 4.68 16.18; Ta74 -2.50 7.28 14.70; Ta77 -0.02 5.89 14.61; N85 -1.59 6.37 17.06; H86 -0.95 7.09 16.76; N87 -1.71 8.87 15.84; N91 0.78 4.43 15.85; N93 0.86 7.32 15.85; N103 -4.41 4.35 16.01; N105 -4.24 7.34 15.90; N107 -1.68 2.85 15.96; Cl109 -2.87 4.26 18.54; H110 -2.18 6.75 17.79; Cl111 0.62 5.71 18.96; H112 -0.45 5.86 18.10", "saddle 2": "N61 -1.64 5.93 13.10; N62 -1.69 8.79 13.18; N64 0.81 4.40 13.16; N65 0.85 7.33 13.18; N71 -4.21 7.30 13.19; Ta73 -2.53 4.77 16.51; Ta74 -2.48 7.27 14.64; Ta77 -0.03 5.93 14.61; N85 -1.28 6.11 17.87; H86 -0.70 6.80 17.40; N87 -1.72 8.77 15.85; N91 0.70 4.44 15.82; N93 0.84 7.33 15.86; N103 -4.40 4.36 16.03; N105 -4.17 7.26 15.90; N107 -1.76 3.05 15.93; Cl109 -3.59 4.79 18.71; H110 -1.85 6.55 18.58; Cl111 -0.20 3.21 18.59; H112 -0.69 5.41 18.36", "the path's end": "N61 -1.64 5.95 13.11; N62 -1.69 8.79 13.18; N64 0.81 4.40 13.18; N65 0.85 7.33 13.18; N71 -4.21 7.29 13.18; Ta73 -2.39 4.68 16.75; Ta74 -2.47 7.32 14.62; Ta77 -0.03 5.92 14.62; N85 -1.39 6.50 17.81; H86 -0.87 7.15 17.23; N87 -1.70 8.79 15.86; N91 0.72 4.43 15.85; N93 0.84 7.32 15.86; N103 -4.20 4.36 15.97; N105 -4.14 7.23 15.85; N107 -1.74 2.95 15.96; Cl109 -3.88 5.33 18.67; H110 -2.12 6.99 18.31; Cl111 -1.03 3.73 18.65; H112 -0.78 6.10 18.52"}, "notes_on_the_results": {"doubts": ["θ-TaN has the structure of WC, and isn't the usual hexagonal phase, ε. Barrier films are mostly cubic or amorphous. The full, ordered layer is an idealised ending.", "The program warned of the electronic state or energy of the lowest product (changed spin).", "The program warned of the electronic state or energy of the surface before the step (unconfirmed state).", "The program warned of the electronic state or energy of the path's start (unconfirmed state).", "The program warned of the electronic state or energy of saddle 1 (unconfirmed state).", "The single point of intermediate 1 has a force of 0.18 eV/Å, where the run that made its structure had 0.02.", "The program warned of the electronic state or energy of intermediate 1 (changed spin, unconfirmed state).", "The program warned of the electronic state or energy of intermediate 2 (unconfirmed state).", "The program warned of the electronic state or energy of saddle 2 (unconfirmed state).", "The program warned of the electronic state or energy of the path's end (unconfirmed state).", "The program warned of the electronic state or energy of the surface after the step (unconfirmed nonmagnetic state)."]}, "run_times": ["search for the lowest product with the learned potential PET-MAD and D3(BJ), 2 runs (110 to 112 atoms): 211 to 434 s each on 16 vCPUs (AMD EPYC, Intel Xeon).", "r²SCAN+rVV10 relaxation, with the learned potential PET-MAD choosing the steps, 12 runs (108 to 112 atoms): 359 to 14,379 s each on 16 vCPUs (AMD EPYC, AMD EPYC 9755, Intel Xeon).", "r²SCAN+rVV10 single point, with a search for lower electronic states, 18 runs (108 to 112 atoms): 3,316 to 16,781 s each on 16 vCPUs (AMD EPYC, AMD EPYC 9755, Intel Xeon, Intel Xeon Platinum 8259CL, Intel Xeon Platinum 8488C).", "r²SCAN+rVV10 relaxation of a molecule in the DFT code, with the learned potential PET-MAD choosing the steps, 3 runs (2 to 4 atoms): 11 to 21 s each on 8 vCPUs (AMD EPYC, AMD EPYC 9755).", "r²SCAN+rVV10 single point of a molecule in the DFT code, with a search for lower electronic states, 3 runs (2 to 4 atoms): 14 to 21 s each on 8 vCPUs (AMD EPYC, AMD EPYC 9755).", "relaxations with the learned potential PET-MAD and D3(BJ), 2 runs (108 to 110 atoms): 111 to 368 s each on 8 vCPUs (AMD EPYC, Intel Xeon).", "search for the step's paths with the learned potential PET-MAD and D3(BJ) (112 atoms): 3,653 s on 16 vCPUs (AMD EPYC).", "starts for a second search with the learned potential PET-MAD and D3(BJ) (112 atoms): 476 s on 8 vCPUs (AMD EPYC).", "searches for saddles and their ends with a learned potential, and not DFT (112 atoms): 191 s on one shared H100.", "r²SCAN+rVV10 search for saddles and their ends in the DFT code, with the learned potential PET-MAD choosing the steps (112 atoms): 53,069 s on 16 vCPUs (Intel Xeon).", "first guesses at the step's saddles with the learned potential PET-MAD and D3(BJ) (112 atoms): 226 s on 16 vCPUs (Intel Xeon).", "relaxations with a learned potential, and not DFT (108 atoms): 22 s on one shared H100.", "checks of the proposed structures with the learned potential PET-MAD and D3(BJ) (112 atoms): 32 s on 8 vCPUs (Intel Xeon).", "rev-vdW-DF2 single point, with a search for lower electronic states, 2 runs (108 to 110 atoms): 1,241 to 1,753 s each on 16 vCPUs (AMD EPYC 9755).", "RPBE single point, with a search for lower electronic states, 2 runs (108 to 110 atoms): 1,634 to 3,555 s each on 16 vCPUs (AMD EPYC 9755).", "rev-vdW-DF2 single point of a molecule in the DFT code, with a search for lower electronic states, 2 runs (2 to 4 atoms): 8 to 12 s each on 8 vCPUs (AMD EPYC).", "RPBE single point of a molecule in the DFT code, with a search for lower electronic states, 2 runs (2 to 4 atoms): 5 to 9 s each on 8 vCPUs (AMD EPYC).", "rev-vdW-DF2 single points on 6 structures in the DFT code, with a search for lower electronic states (112 atoms): 6,085 s on 16 vCPUs (AMD EPYC 9755).", "RPBE single points on 6 structures in the DFT code, with a search for lower electronic states (112 atoms): 7,950 s on 16 vCPUs (AMD EPYC 9755).", "r²SCAN+rVV10 force constants by finite differences in the DFT code, 7 runs (108 to 112 atoms): 8,636 to 31,988 s each on 16 vCPUs (AMD EPYC 9755).", "r²SCAN+rVV10 force constants by finite differences in the DFT code, 2 runs (2 to 4 atoms): 21 to 50 s each on 8 vCPUs (AMD EPYC)."]}